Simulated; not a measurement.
{"formula": "Ni3Mn2Ti(PO4)6", "space_group": "P1", "property": "effective masses", "method": {"name": "r²SCAN+U without spin–orbit coupling or phonons, as the bare bands' conductivity masses, averaged over each edge's carriers at 300 K", "program": "The DFT code and BoltzTraP2 26.3.1"}, "notes": ["A carrier's mass is the harmonic mean over directions.", "The distance to the next band is the least at one k-point, among the states within 0.1 eV of the edge.", "The moments are held in their order, which a real crystal may have lost at 300 K. Another order, even of nearly the same energy, can halve or double a heavy mass.", "Values are capped at 50 mₑ. A heavier mass is only rough, and the interpolation's noise can make it far too light.", "These masses can depend strongly on the U, and with the same U two codes differed by a quarter in one of our tests. Real carriers in such a crystal may hop as small polarons, which are left out.", "The remaining notes are on the crystal's structure and ground state.", "In our tests on oxides, the gap in r²SCAN with a U missed measured ones by 0.5 eV on average, and was about as often too wide as too narrow.", "r²SCAN+U can choose the wrong magnetic order, or give one to a crystal that really has none.", "With a U, an order of the d orbitals can distort a crystal far more than it really does."], "caution": "Some of these results are doubtful; see the notes after them.", "values": {"electron_mass_mₑ": 44, "electron_masses_by_direction_mₑ": {"at 20° from the normal to the bc plane": 20, "at 4° from b": "over 50", "normal to the ab plane": "over 50"}, "electron_density_of_states_mass_mₑ": 12, "effective_density_of_conduction_states_at_300_K_per_cm3": 1.1e+21, "distance_to_the_next_conduction_band_of_its_spin_eV": 0.26, "hole_mass_mₑ": 38, "hole_masses_by_direction_mₑ": {"at 4° from a": 16, "at 8° from c": "over 50", "at 5° from the normal to the ac plane": "over 50"}, "hole_density_of_states_mass_mₑ": 12, "effective_density_of_valence_states_at_300_K_per_cm3": 1.1e+21, "distance_to_the_next_valence_band_of_its_spin_eV": 0.02}, "structure": {"cell": {"a": 8.159, "b": 8.161, "c": 8.5, "alpha": 117.2, "beta": 93.68, "gamma": 116.77}, "sites": [["Ni", "1a", 0, 0, 0], ["Ni", "1a", 0.2202, 0.572, 0.8098], ["Ni", "1a", 0.7233, 0.579, 0.311], ["Mn", "1a", 0.36, 0.2917, 0.6643], ["Mn", "1a", 0.8615, 0.2931, 0.1561], ["Ti", "1a", 0.5038, 0.9959, 0.4972], ["P", "1a", 0.112, 0.8038, 0.612], ["P", "1a", 0.3062, 0.4942, 0.1263], ["P", "1a", 0.4255, 0.076, 0.1828], ["P", "1a", 0.6133, 0.7727, 0.7024], ["P", "1a", 0.817, 0.4901, 0.9027], ["P", "1a", 0.9093, 0.0825, 0.4043], ["O", "1a", 0.0184, 0.9208, 0.7361], ["O", "1a", 0.0918, 0.3251, 0.0869], ["O", "1a", 0.1048, 0.2456, 0.5742], ["O", "1a", 0.1986, 0.7265, 0.6979], ["O", "1a", 0.2737, 0.0931, 0.0857], ["O", "1a", 0.2793, 0.9976, 0.6031], ["O", "1a", 0.331, 0.4612, 0.9401], ["O", "1a", 0.3475, 0.7233, 0.2684], ["O", "1a", 0.3985, 0.8614, 0.0455], ["O", "1a", 0.4029, 0.1074, 0.3726], ["O", "1a", 0.4438, 0.4648, 0.226], ["O", "1a", 0.4453, 0.5762, 0.6963], ["O", "1a", 0.5365, 0.8649, 0.6159], ["O", "1a", 0.6111, 0.317, 0.73], ["O", "1a", 0.6371, 0.2624, 0.2355], ["O", "1a", 0.7139, 0.6714, 0.5776], ["O", "1a", 0.7443, 0.1104, 0.4694], ["O", "1a", 0.7467, 0.9603, 0.9011], ["O", "1a", 0.7784, 0.4295, 0.0535], ["O", "1a", 0.8543, 0.8536, 0.3256], ["O", "1a", 0.857, 0.7118, 0.9672], ["O", "1a", 0.9345, 0.149, 0.259], ["O", "1a", 0.9656, 0.4429, 0.8378], ["O", "1a", 0.9762, 0.6232, 0.4103]], "relaxed_in": "r²SCAN+U (U = 2.4 eV on Ni, 1.7 eV on Mn and 1.4 eV on Ti)", "starting_structure": "a calculated one from the Materials Project"}, "ground_state": {"method": "r²SCAN+U", "program": "dft", "energy_above_hull_meV_per_atom": 121, "magnetic_order": "antiferromagnetic"}, "notes_on_the_results": {"notes": ["Electrons: 19.7 mₑ at 20° from the normal to the bc plane, 56 at 4° from b and over 100000 normal to the ab plane, with a harmonic mean of 43.7. Their density-of-states mass, with all bands and valleys, is 12.4 mₑ. At the edge's own wavevector, the next band of its spin lies 0.33 eV higher. Among the states within 0.1 eV of the edge, that vertical distance falls to about 0.26 eV.", "Holes: 16.5 mₑ at 4° from a, 87 at 8° from c and 120 at 5° from the normal to the ac plane, with a harmonic mean of 37.5. Their density-of-states mass, with all bands and valleys, is 12.2 mₑ. At the edge's own wavevector, the next band of its spin lies 0.16 eV lower. Among the states within 0.1 eV of the edge, that vertical distance falls to about 0.02 eV.", "The gap of these bands, 0.49 eV, is well under HSE06's, 1.34, but HSE06 can overstate the gaps of such compounds, so either may be the nearer.", "The real crystal may be a metal, without these band edges.", "The magnetic cell is twice as large as the crystal's primitive cell. That folds the bands, so the next band can be the same one, brought from another wavevector.", "The remaining notes are on the crystal's structure and ground state.", "The crystal's relaxation began in space group R3 with 36 atoms in the primitive cell, and didn't keep that symmetry."], "on_the_method": {"known_error": "We have no test on magnets or on bands as narrow as its electrons' and holes', whose masses depend strongly on the functional and the U, and whose real carriers often hop as small polarons."}}, "run_times": {"this_property": ["r²SCAN+U single point with band energies, 7 runs (72 atoms, 72 k-points, spin-polarised): from 4.0 min (bands at 1 k-point) to 18 min (bands at 160 k-points) on 16 vCPUs, summing to 66 min.", "BoltzTraP2, band interpolation and Boltzmann transport (72 atoms, 28 bands, 38 irreducible k-points): 5 s on 4 vCPUs (Intel Xeon).", "Together these used 18 vCPU-hours."]}}